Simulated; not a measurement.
{"formula": "Ba2CdAs2", "space_group": "Cmc2_1", "property": "Bader charges", "method": {"name": "r²SCAN+rVV10, with Bader's analysis of the density", "program": "our DFT code", "known_error": "In our tests on over 100 crystals, our DFT code's and VASP's mean charges of an element differed by 0.01 e in the median, and by about 0.3 e at most, in perchlorates, where our DFT code's match a calculation with all the electrons."}, "notes": ["Sites are numbered by element in the order of the structure's list, and are given only where an element's atoms differ by 0.05 e or more.", "A Bader charge is not an oxidation state: in a salt it's usually smaller, and in an alloy it also counts how the atoms share the space.", "Our own script averages the atoms' charges, and gives any maximum of the density on a bond between two like atoms of a non-metal or metalloid to those atoms."], "caution": "The crystal's structure or ground state is in some doubt; see the notes after the results.", "values": {"mean_charges_e": {"Ba": 1.3, "Cd": 0.29, "As": -1.45}, "charges_of_unlike_sites_e": {"As1": -1.41, "As2": -1.49}, "mean_basin_volumes_Å3": {"Ba": 29.4, "Cd": 23.8, "As": 39.3}}, "structure": {"cell": {"a": 4.596, "b": 17.388, "c": 8.071}, "sites": [["Ba", "4a", 0, 0.0388, 0], ["Ba", "4a", 0, 0.204, 0.335], ["Cd", "4a", 0, 0.406, 0.1481], ["As", "4a", 0, 0.1715, 0.7277], ["As", "4a", 0, 0.4403, 0.8001]], "relaxed_in": "r²SCAN+rVV10", "starting_structure": "a measured one from the Crystallography Open Database"}, "ground_state": {"method": "r²SCAN+rVV10", "program": "our DFT code", "energy_above_hull_meV_per_atom": 0, "magnetic_order": "none"}, "notes_on_the_results": {"notes": ["The remaining notes are on the crystal's structure and ground state.", "Learned potentials relaxed some other structures of this formula and put them higher, and DFT didn't calculate them, so one may still be lower.", "At its size, the gap in r²SCAN+rVV10 is typically 20 to 40% too narrow, by our tests, and can be under half the real one."]}, "run_times": {"this_property": ["Our DFT code, r²SCAN+rVV10 single point with Bader charges (10 atoms, 144 k-points): 51 s on 4 vCPUs (AMD EPYC)."]}}